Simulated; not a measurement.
{"formula": "ZrO2", "space_group": "Pca2_1", "property": "point defect", "of": {"defect": "Na on Zr's site"}, "method": {"name": "DD-RSH-CAM supercell at one k-point, with the atoms relaxed from where r²SCAN left them after a search in PBEsol, and corrected for its size, with r²SCAN's changes of energy in a larger supercell of 192 atoms", "program": "VASP 6.6.1, with our DFT code for the band gap and the permittivities, and pydefect 0.10.1 for the correction", "known_error": "This sort of defect wasn't checked systematically, but donors' levels deeper than 0.1 eV were 0.4 eV from measured ones on average, and anion vacancies' 0.2 eV; those tests had no larger supercell and no relaxation in the hybrid. This method failed a later check on impurities of many sorts, though it would have passed without the cases in Ge. It missed 6 of 24 measured levels, and we allowed at most a fifth. With each missed one put at a band edge, it was off by 19% of the gap on average, and a guess of mid-gap by 28%. That leaves out 82 more, which it hadn't settled or hadn't been run for. Of the 17 in hosts other than Ge it missed 3, and was off by 14%, against that guess's 25%."}, "notes": ["Charges from +1 to −3 were calculated, in a supercell of 96 atoms whose images lie 10.6 Å apart. There, at one mean-value k-point, away from Γ, VASP relaxed 54 defect structures with PBEsol, and then, with r²SCAN, the best at each charge that the defect held. A relaxation stops, often at its first step in the second functional, once it is predicted to gain under 4 meV more in the first or 8 meV in the second, and that gain is counted. One that runs out of steps may have up to 50 meV left. The size correction (after Kumagai and Oba) uses a static permittivity of 22 to 28 by axis.", "Each charge's spin was chosen at a k-point that splits degenerate levels, and in PBEsol unless another came close there, so a higher one may be the true one. This Na has no valence electron left to give once the defect's charge is −3, so at −1 the further holes are on the host's atoms. Only the nearest neighbours are listed, so longer bonds may be left out.", "The remaining notes are on the crystal's structure and ground state.", "The gap in r²SCAN is typically 20 to 30% too narrow, by our tests."], "caution": "Some of these results are doubtful; see the notes after them.", "values": {"host_band_gap_eV": 6.44, "stable_charges": null, "transition_levels": [{"charges": "+1/0", "above_valence_band_eV": null, "below_conduction_band_eV": null}, {"charges": "0/-1", "above_valence_band_eV": 1.7, "below_conduction_band_eV": 4.74}, {"charges": "-1/-3", "above_valence_band_eV": 2.18, "below_conduction_band_eV": 4.27}]}, "structure": {"cell": {"a": 5.287, "b": 5.073, "c": 5.098}, "sites": [["Zr", "4a", 0.0306, 0.2336, 0], ["O", "4a", 0.1342, 0.4323, 0.3582], ["O", "4a", 0.2294, 0.9637, 0.7512]], "relaxed_in": "r²SCAN", "starting_structure": "a calculated one from the Materials Project"}, "ground_state": {"method": "r²SCAN", "program": "our DFT code", "energy_above_hull_meV_per_atom": 17, "magnetic_order": "none"}, "notes_on_the_results": {"notes": ["VASP then relaxed the perfect cell and five of the defect's structures in DD-RSH-CAM, on the same lattice. The perfect cell's atoms moved by up to 0.06 Å, which gained 0.17 eV, and the defect's structures were given the same moves beforehand. The valence-band top is the perfect cell's highest level, moved by r²SCAN's step from its k-point to the true top. The gap of 6.44 eV is DD-RSH-CAM's by our DFT code on r²SCAN's structure, plus the 0.04 eV by which relaxing widened it at the cell's k-point. DD-RSH-CAM's share of exact exchange falls from 100% at short range to 20% at long range, which is the inverse of the crystal's electronic permittivity, and is half way between at 0.3 Å. Where a band edge is made of d levels whose shell isn't full, DD-RSH-CAM's gap can be far too wide: by 1 to 3 eV in the monoxides from MnO to NiO (Liu et al., 2020, J. Phys.: Condens. Matter 32, 015502). In our tests it is 0.7 eV too wide in TiO₂, whose shell is empty, and in LiCoO₂, whose cobalt has no moment, it is 6.5 eV where HSE06 gives 4.2.", "The study in r²SCAN has these doubts. At a charge of +1, but for the move of the valence-band top to HSE06's, holes are bound hardly more deeply than in the perfect crystal, if at all, and may lie on the host. So that charge isn't counted. Whether a charge more positive than 0 is stable isn't known, since that turns on an energy that this method can't give. The hybrid started only from its structures, so a level beside a charge of +1 isn't settled here either.", "With r²SCAN, VASP also relaxed the states that are stable or nearly so in a larger supercell, of 192 atoms whose images lie 14.4 Å apart, and corrected them likewise. That changed their energies by +0.01 eV at +1, −0.01 eV at 0, −0.03 eV at −1, +0.03 eV at −2 and +0.03 eV at −3. DD-RSH-CAM wasn't run in that cell, and its energies at those charges are given the same changes.", "As the Fermi level rises through the gap, the defect's charge seems to go from +1 to 0, then −1, then −3. (+1/0) isn't settled, and came out 1.52 eV above the valence-band top and 4.92 eV below the conduction-band bottom. (0/−1) lies 1.70 eV above the valence-band top and 4.74 eV below the conduction-band bottom. (−1/−3) lies 2.18 eV above the valence-band top and 4.27 eV below the conduction-band bottom. It takes more than one electron at once (negative U), and there the charge −2 lies 0.10 eV higher.", "Counting from the valence-band top, the study from r²SCAN's energies, in HSE06's gap of 5.5 eV, has (+1/0) at 0.75 eV; (0/−1) at 1.06 eV; (−1/−3) at 1.40 eV. That puts (+1/0) 4.75 eV, (0/−1) 4.44 eV and (−1/−3) 4.10 eV below HSE06's conduction-band bottom. Not all of that study's levels are settled.", "At a charge of −3, it has 7 O at 2.21 to 2.54 Å, where Zr had 7 O at 2.04 to 2.32 Å. At a charge of −1, it has 7 O at 2.08 to 2.47 Å, where Zr had 7 O at 2.04 to 2.32 Å, and one O atom has moved 1.0 Å off its site, and two O have formed a bond of 1.46 Å. At a charge of 0, with one unpaired electron and 88% of the atoms' spin on two O, it has 7 O at 2.09 to 2.42 Å, where Zr had 7 O at 2.04 to 2.32 Å, and lies 0.3 Å off the site, and one O atom has moved 1.2 Å off its site, and two O have formed a bond of 1.33 Å. At a charge of +1, with two unpaired electrons and 81% of the atoms' spin on three O, it has 6 O at 2.17 to 2.28 Å, where Zr had 7 O at 2.04 to 2.32 Å (of which 1 O is now 2.68 Å away), and lies 0.4 Å off the site, and one O atom has moved 1.5 Å off its site, and two O have formed a bond of 1.30 Å.", "The defect's own relaxation in DD-RSH-CAM gained 0.32 eV at +1, 0.13 eV at 0, 0.09 eV at −1, 0.10 eV at −2 and 0.04 eV at −3.", "The following capture's numbers are only for information, and aren't settled, since one of its two states isn't counted as stable. At a charge of −1 the defect can capture an electron from the conduction-band bottom, which frees 4.16 eV. The atoms then move, by 5.4 amu^½ Å in mass-weighted distance, and give 4.20 eV to phonons, which is more than that, so it gives off no light. Of that relaxation, 0.26 eV is the correction for the cell's size, mostly for the ions' polarisation beyond it. The motion and its forces are only those within the cell. By the forces that set off that motion, the phonons' mean energy is 33 meV, and so the Huang–Rhys factor is 126. The two states' parabolas cross 0.00 eV up, which is the classical barrier to capture without light. Any error in DD-RSH-CAM's gap passes into these energies. This capture is at the level (−1/−2), 2.28 eV above the valence-band top and 4.16 eV below the conduction-band bottom. That isn't among the levels above, since the state at a charge of −2 misses being stable by 0.10 eV where it comes nearest. In that state, with one unpaired electron and 79% of the atoms' spin on one O, it has 7 O at 2.19 to 2.53 Å, where Zr had 7 O at 2.04 to 2.32 Å.", "This defect has no settled list of stable charges in HSE06 or DD-RSH-CAM, so the functionals aren't compared on those, or on whether it has donor or acceptor levels. Of the levels that can be compared, (−1/−3) differs most: r²SCAN, HSE06 and DD-RSH-CAM put it 25%, 28% and 34% of the way up their gaps, and differ by 9% of the gap. Levels that aren't settled in HSE06 or DD-RSH-CAM are left out of this comparison, and the functionals may differ more on those. These results aren't independent: each hybrid starts from r²SCAN's structures and spins and tries no other charge, and r²SCAN takes HSE06's band edges.", "Across a series of dopants on Zr's site in this crystal, r²SCAN, HSE06 and DD-RSH-CAM agree on the trend of the levels that all three give as values. Among 12 dopants, 24 pairs of those levels have the same charges and lie at least 5% of the gap apart in some functional, and all three put 24 of these pairs in the same order. That leaves out any level that one of them doesn't settle, on which they may agree less. On whether a dopant can turn positive, negative, both or neither anywhere in the gap, they agree for 9 of the 10 whose stable charges all three give.", "The remaining notes are on the crystal's structure and ground state.", "The crystal lies 17 meV per atom above another structure of this formula, a measured one (COD 2300296) in space group P2_1/c."]}, "run_times": {"this_property": ["Our DFT code, r²SCAN DFPT permittivity and Born charges with their ground state (12 atoms, 72 k-points, further k-points of its own for the field's response): 13 s on 16 vCPUs (Intel Xeon).", "Our DFT code, RPA@r²SCAN dielectric matrix at one q-point with its ground state (12 atoms, 4 k-points, 1,227 empty bands, 150 eV screening cutoff): 19 s on 16 vCPUs (AMD EPYC).", "Our DFT code, DD-RSH-CAM single point (12 atoms, 36 k-points): 30 s on 16 vCPUs (Intel Xeon).", "Our DFT code, DD-RSH-CAM's screened stand-in single point with band energies (12 atoms, 36 k-points, bands at 8 k-points): 47 s on 16 vCPUs (Intel Xeon).", "Our DFT code, r²SCAN single point (12 atoms, 72 k-points): 4 s on 4 vCPUs (AMD EPYC).", "Our DFT code, HSE06 single point with band energies (12 atoms, 36 k-points, bands at 8 k-points): 55 s on 16 vCPUs (Intel Xeon).", "Our DFT code, r²SCAN single point with band energies (12 atoms, 128 k-points, bands at 4 k-points): 6 s on 4 vCPUs (AMD EPYC).", "Our DFT code, r²SCAN DFPT Γ-point phonons, permittivity and Born charges with their ground state (12 atoms, 72 k-points, further k-points of its own for the field's response): 13 s on 16 vCPUs (AMD EPYC).", "pydefect, finite-size charge corrections, 65 runs: 2 to 4 s each on 4 vCPUs, summing to 2.8 min.", "Its runs, timed or not, include those on the perfect crystal, and the semilocal search for the defect's structures."]}}